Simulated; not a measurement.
{"material": "amorphous SiO₂/largely crystalline HfO₂ with an oxide layer of 75% Ta and 25% Ga", "family": "dipole layers between amorphous silica and largely crystalline hafnia", "design": {"dopant": "Ga", "codopant": "Ta", "share": 75}, "added_cations_1e14_per_cm2": {"Ga": 1.81, "Ta": 5.44}, "method": "Learned potentials made this structure. NEP89 quenched the two films, and PET-MAD relaxed them, and then, with every mass set to 25 u, melted the middle of the stack at 5000 K, held it at 3200 K for 4.5 ps, cooled it to 1400 K in 9 ps and then to 100 K, and relaxed it. r²SCAN at 500 eV (PAW, Γ point, dipole correction) then relaxed it for up to 12 steps, towards 0.12 eV/Å. Atoms tagged 0 stayed where the potentials put them, and those tagged 2 moved as one body. The undoped stacks' and crystalline oxides' values were calculated beforehand in the DFT code, with the same PAW files. A threshold shift is the vacuum step of a blank, which is the same stack with a layer of HfO₂, less this stack's.", "check_against_measurements": "This method missed its check: for six elements, differences between mean shifts were 0.32 V off, where 0.25 was allowed and predicting no change gives 0.44. That supports a large change's direction, and not its size. The other quantities are unchecked. No measured shift was compared for Ga.", "limits": "There is no silicon channel, gate metal or fixed charge, and the layer was put at the interface by hand. The potentials have no explicit long-range electrostatics. PET-MAD's energies favour large dipoles more than r²SCAN's do, so it probably exaggerates differences between layers. The slab's free faces can set its gap. The melt's height is fixed by an assumed volume for each oxide, which the added thickness mostly repeats.", "note": "This is one small glass. Its step scatters from glass to glass by 0.6 to 1.2 V, depending on the layer, so only the mean of many is a prediction. A state's shares are as the DFT code divides it among the atoms, and another division would give other shares.", "zero_of_the_shifts": "The blank only adds HfO₂ to HfO₂, which should shift nothing, yet its vacuum step lies 0.26 ± 0.05 V from that of the stack with no layer, for an unknown cause. So the zero of these shifts is unsure by about that much, and those from the blank were mostly more negative than the measured ones. This layer's mean shift is negative from the blank and positive from the stack with no layer, so the calculation doesn't show which way it moves a threshold.", "threshold_shift_of_all_cells_V": {"mean": -0.124, "standard_error": 0.075, "cells": 127, "mean_from_the_stack_with_no_layer": 0.145}, "r2SCAN": {"vacuum_step_hafnia_less_silica_eV": -0.168, "slab_gap_eV": 3.615, "highest_filled_state_shares": {"O": 0.93, "Si": 0.0, "Hf": 0.06, "Ta": 0.01, "Ga": 0.0}, "lowest_empty_state_shares": {"O": 0.37, "Si": 0.0, "Hf": 0.11, "Ta": 0.52, "Ga": 0.0}, "threshold_shift_V": -1.44, "largest_force_left_eV_per_angstrom": 0.074, "dopants": {"Ga": {"effective_coordination_number": 3.94, "oxygen_bond_angstrom": 1.842, "share_of_its_oxygens_on_Si": 0.25, "share_of_its_oxygens_on_Hf": 0.5}, "Ta": {"effective_coordination_number": 4.96, "oxygen_bond_angstrom": 1.929, "share_of_its_oxygens_on_Si": 0.0, "share_of_its_oxygens_on_Hf": 0.89}}, "Si_O_Si_bridges": 46, "oxygens_on_one_Si": 4, "O_O_bonds": 0}, "structure_from_the_learned_potentials": {"cell_angstrom": [10.5, 10.5, 29.0], "elements": "O O O Si O Si O Si O O O Si Si O Si O Si O O Si O O O Si Si O O O Si Si O Si O Si O Si O Si O Si O O Si O Si O O O O Si O O O O O O O O O O Si O Si O Si O O O O O Si O Hf Hf O Hf O O O O O O Hf O Hf Hf O Hf O Hf O O O O O Hf Hf Hf O O Hf O Hf O O O O Hf Hf O O O Hf O O O Hf O O Hf O O O Hf O O O O O O Hf O Hf O O O Hf O O Hf O O Hf O O O Ta Ga O O O O O O O Ta Ta Ta O O O O Ta Ga O O O O O Ta", "tags": "11101001101000111110100100000011100101010110010010110101001111001000111022211212212212111122111211121212112121212212112221222121211121221212122111111111111111111111111111", "positions_angstrom": [[2.782, 5.745, 9.755], [1.934, 9.455, 12.658], [4.727, 0.474, 9.737], [3.048, 6.274, 8.299], [5.832, 5.9, 9.736], [3.704, 4.766, 5.834], [3.866, 1.414, 7.344], [5.061, 0.73, 11.34], [10.396, 8.089, 11.629], [5.513, 8.206, 5.219], [6.941, 4.796, 11.971], [8.765, 9.824, 6.152], [5.03, 0.634, 8.161], [2.208, 0.648, 5.395], [1.495, 8.456, 11.5], [5.181, 9.671, 11.86], [5.637, 7.232, 8.837], [7.86, 8.905, 11.572], [8.515, 1.543, 9.666], [8.962, 6.721, 6.343], [3.297, 4.519, 11.972], [8.94, 5.704, 7.622], [10.147, 10.12, 5.307], [2.305, 5.621, 11.276], [7.987, 1.631, 8.138], [7.657, 6.452, 5.372], [0.04, 3.918, 8.78], [5.44, 9.821, 7.269], [5.764, 9.775, 5.662], [8.961, 4.293, 8.419], [4.032, 8.183, 19.545], [6.286, 8.596, 11.371], [0.574, 0.864, 9.455], [3.611, 1.467, 5.744], [2.461, 5.691, 5.231], [6.601, 6.037, 13.079], [8.666, 0.412, 7.341], [9.88, 1.307, 10.483], [1.766, 6.825, 7.478], [0.677, 9.804, 8.982], [6.324, 6.992, 7.416], [7.892, 4.309, 9.678], [3.685, 3.213, 11.024], [6.371, 1.542, 8.211], [6.106, 6.777, 5.811], [9.694, 0.161, 11.595], [8.414, 3.063, 7.489], [5.112, 5.533, 5.408], [1.731, 8.996, 9.965], [1.471, 6.856, 5.868], [6.191, 8.418, 9.76], [9.692, 9.192, 9.422], [4.819, 0.511, 5.067], [0.799, 5.04, 11.073], [8.879, 8.308, 6.748], [5.17, 3.535, 10.356], [3.632, 4.993, 7.454], [3.628, 3.132, 5.421], [2.302, 7.082, 11.912], [10.352, 2.722, 11.125], [9.344, 9.163, 11.039], [6.013, 7.27, 12.24], [1.202, 9.896, 5.814], [1.726, 8.403, 5.334], [6.438, 4.574, 10.394], [1.096, 9.805, 7.418], [4.09, 7.516, 8.497], [7.354, 10.024, 5.335], [6.378, 1.382, 12.004], [2.345, 3.111, 10.054], [0.815, 3.667, 10.194], [10.402, 6.494, 5.601], [4.002, 9.427, 23.499], [9.259, 9.422, 23.511], [5.149, 0.674, 23.933], [2.385, 9.595, 19.823], [0.27, 9.056, 18.968], [0.223, 2.422, 22.114], [4.121, 4.418, 19.912], [5.474, 5.926, 22.114], [5.145, 4.176, 23.928], [4.112, 0.337, 19.947], [3.998, 5.923, 23.498], [8.005, 2.422, 21.928], [2.277, 1.048, 16.593], [1.34, 0.674, 22.396], [9.214, 1.333, 19.361], [0.489, 2.52, 19.107], [0.201, 3.613, 17.188], [4.144, 5.782, 15.553], [0.226, 9.424, 22.116], [8.0, 5.925, 21.927], [1.417, 0.848, 20.24], [1.64, 7.837, 17.173], [1.549, 2.268, 15.128], [1.335, 7.672, 22.392], [9.148, 7.146, 15.413], [9.506, 10.253, 18.125], [9.475, 6.726, 19.631], [2.709, 0.678, 23.872], [7.43, 2.383, 19.641], [10.402, 7.668, 23.926], [3.308, 6.192, 19.84], [5.144, 7.674, 23.929], [9.22, 3.897, 19.167], [5.505, 2.344, 18.737], [7.963, 0.674, 23.889], [7.658, 6.051, 19.826], [3.999, 2.423, 23.501], [8.984, 9.003, 16.433], [2.748, 5.92, 21.909], [4.236, 1.461, 16.358], [1.336, 4.172, 22.394], [2.754, 9.435, 21.911], [3.844, 1.772, 11.753], [5.48, 9.427, 22.119], [3.577, 2.507, 19.88], [9.216, 4.543, 15.336], [2.705, 4.175, 23.867], [9.257, 2.419, 23.511], [0.22, 5.921, 22.111], [9.939, 6.279, 17.061], [7.96, 7.674, 23.884], [6.59, 4.174, 22.41], [10.402, 4.171, 23.928], [6.274, 2.649, 14.993], [2.752, 2.422, 21.91], [6.859, 4.222, 20.323], [2.706, 7.676, 23.861], [6.968, 0.007, 14.864], [5.672, 9.567, 19.444], [0.238, 7.72, 14.526], [9.254, 5.92, 23.51], [6.607, 7.726, 20.166], [7.959, 4.173, 23.884], [8.009, 9.432, 21.928], [9.021, 4.218, 13.246], [10.406, 0.671, 23.931], [2.437, 9.857, 15.472], [6.594, 0.675, 22.413], [1.808, 5.729, 18.663], [5.479, 2.424, 22.12], [6.589, 7.675, 22.411], [0.346, 0.947, 17.36], [5.526, 5.569, 14.14], [4.161, 6.806, 17.252], [8.803, 4.323, 17.358], [6.975, 1.532, 13.73], [5.24, 9.25, 17.198], [8.154, 6.15, 13.633], [7.388, 10.002, 18.106], [0.432, 4.258, 13.528], [7.611, 2.816, 17.399], [4.804, 4.296, 16.721], [2.324, 5.013, 15.468], [5.58, 2.664, 16.734], [6.977, 9.316, 16.26], [0.505, 7.073, 18.587], [7.539, 5.62, 17.831], [1.668, 7.609, 20.286], [3.348, 7.644, 14.96], [2.786, 10.016, 17.9], [0.864, 3.928, 15.346], [1.814, 8.614, 14.259], [7.067, 7.633, 15.514], [6.684, 0.629, 20.343], [8.541, 2.428, 13.448], [2.443, 2.341, 18.25], [1.472, 3.721, 20.295], [3.339, 8.495, 16.779]]}, "structure_after_r2SCAN": {"cell_angstrom": [10.5, 10.5, 29.0], "elements": "O O O Si O Si O Si O O O Si Si O Si O Si O O Si O O O Si Si O O O Si Si O Si O Si O Si O Si O Si O O Si O Si O O O O Si O O O O O O O O O O Si O Si O Si O O O O O Si O Hf Hf O Hf O O O O O O Hf O Hf Hf O Hf O Hf O O O O O Hf Hf Hf O O Hf O Hf O O O O Hf Hf O O O Hf O O O Hf O O Hf O O O Hf O O O O O O Hf O Hf O O O Hf O O Hf O O Hf O O O Ta Ga O O O O O O O Ta Ta Ta O O O O Ta Ga O O O O O Ta", "tags": "11101001101000111110100100000011100101010110010010110101001111001000111022211212212212111122111211121212112121212212112221222121211121221212122111111111111111111111111111", "positions_angstrom": [[2.817, 5.763, 9.762], [2.006, 9.506, 12.577], [4.695, 0.484, 9.723], [3.048, 6.274, 8.299], [5.85, 5.921, 9.736], [3.704, 4.766, 5.834], [3.866, 1.414, 7.344], [5.041, 0.75, 11.322], [10.41, 8.109, 11.628], [5.513, 8.206, 5.219], [6.941, 4.849, 11.982], [8.765, 9.824, 6.152], [5.03, 0.634, 8.161], [2.208, 0.648, 5.395], [1.511, 8.464, 11.488], [5.179, 9.699, 11.846], [5.638, 7.245, 8.839], [7.864, 8.926, 11.549], [8.535, 1.55, 9.658], [8.962, 6.721, 6.343], [3.288, 4.53, 11.977], [8.94, 5.704, 7.622], [10.147, 10.12, 5.307], [2.306, 5.634, 11.274], [7.987, 1.631, 8.138], [7.657, 6.452, 5.372], [0.04, 3.918, 8.78], [5.44, 9.821, 7.269], [5.764, 9.775, 5.662], [8.961, 4.293, 8.419], [4.039, 8.349, 19.417], [6.287, 8.63, 11.355], [0.588, 0.847, 9.442], [3.611, 1.467, 5.744], [2.461, 5.691, 5.231], [6.626, 6.11, 13.086], [8.666, 0.412, 7.341], [9.904, 1.31, 10.474], [1.766, 6.825, 7.478], [0.682, 9.788, 8.98], [6.324, 6.992, 7.416], [7.896, 4.321, 9.681], [3.689, 3.234, 11.027], [6.371, 1.542, 8.211], [6.106, 6.777, 5.811], [9.712, 0.168, 11.583], [8.414, 3.063, 7.489], [5.112, 5.533, 5.408], [1.734, 8.96, 9.932], [1.471, 6.856, 5.868], [6.189, 8.447, 9.742], [9.693, 9.189, 9.414], [4.819, 0.511, 5.067], [0.806, 5.068, 11.016], [8.879, 8.308, 6.748], [5.176, 3.566, 10.371], [3.632, 4.993, 7.454], [3.628, 3.132, 5.421], [2.299, 7.086, 11.92], [10.401, 2.711, 11.1], [9.354, 9.174, 11.035], [6.008, 7.306, 12.217], [1.202, 9.896, 5.814], [1.726, 8.403, 5.334], [6.449, 4.599, 10.409], [1.096, 9.805, 7.418], [4.09, 7.516, 8.497], [7.354, 10.024, 5.335], [6.367, 1.424, 11.931], [2.369, 3.135, 10.032], [0.834, 3.674, 10.18], [10.402, 6.494, 5.601], [4.037, 9.573, 23.372], [9.294, 9.568, 23.384], [5.183, 0.82, 23.806], [2.411, 9.752, 19.721], [0.286, 9.214, 18.817], [0.257, 2.568, 21.988], [4.161, 4.582, 19.784], [5.509, 6.072, 21.987], [5.18, 4.323, 23.801], [4.148, 0.49, 19.834], [4.033, 6.07, 23.372], [8.039, 2.568, 21.801], [2.403, 1.194, 16.492], [1.374, 0.82, 22.27], [9.282, 1.487, 19.202], [0.562, 2.669, 18.968], [0.279, 3.778, 17.081], [4.138, 5.874, 15.532], [0.26, 9.57, 21.989], [8.035, 6.072, 21.8], [1.455, 1.003, 20.109], [1.669, 7.956, 17.062], [1.779, 2.479, 15.046], [1.369, 7.819, 22.266], [9.203, 7.372, 15.306], [9.571, 10.437, 17.958], [9.465, 6.876, 19.486], [2.743, 0.825, 23.745], [7.493, 2.519, 19.537], [10.436, 7.814, 23.799], [3.33, 6.331, 19.659], [5.179, 7.82, 23.803], [9.282, 4.027, 19.062], [5.57, 2.503, 18.634], [7.998, 0.82, 23.763], [7.659, 6.19, 19.709], [4.034, 2.57, 23.374], [9.022, 9.214, 16.273], [2.782, 6.067, 21.783], [4.421, 1.442, 16.295], [1.371, 4.318, 22.267], [2.788, 9.581, 21.784], [3.83, 1.788, 11.747], [5.514, 9.573, 21.992], [3.634, 2.657, 19.785], [9.229, 4.516, 15.262], [2.74, 4.321, 23.74], [9.291, 2.566, 23.384], [0.254, 6.067, 21.984], [9.931, 6.428, 16.913], [7.994, 7.821, 23.757], [6.625, 4.321, 22.283], [10.436, 4.317, 23.802], [6.315, 2.844, 14.869], [2.787, 2.568, 21.783], [6.907, 4.352, 20.201], [2.74, 7.822, 23.735], [6.912, 0.146, 14.782], [5.721, 9.709, 19.356], [0.326, 7.895, 14.459], [9.289, 6.066, 23.383], [6.62, 7.867, 20.041], [7.993, 4.319, 23.757], [8.043, 9.578, 21.802], [8.986, 4.257, 13.258], [10.441, 0.817, 23.804], [2.548, 9.982, 15.402], [6.629, 0.821, 22.287], [1.763, 5.845, 18.572], [5.514, 2.57, 21.993], [6.624, 7.821, 22.284], [0.445, 1.09, 17.196], [5.572, 5.652, 14.17], [4.114, 6.842, 17.272], [8.849, 4.468, 17.266], [6.962, 1.642, 13.654], [5.293, 9.303, 17.175], [8.185, 6.256, 13.597], [7.443, 10.146, 17.998], [0.409, 4.28, 13.421], [7.668, 2.944, 17.277], [4.644, 4.286, 16.611], [2.268, 5.289, 15.276], [5.638, 2.772, 16.635], [6.988, 9.463, 16.18], [0.514, 7.229, 18.48], [7.535, 5.721, 17.727], [1.678, 7.757, 20.142], [3.48, 7.777, 14.929], [2.827, 10.154, 17.804], [0.919, 4.06, 15.237], [1.939, 8.728, 14.216], [7.113, 7.781, 15.448], [6.736, 0.776, 20.217], [8.559, 2.44, 13.319], [2.537, 2.472, 18.13], [1.541, 3.842, 20.162], [3.39, 8.603, 16.756]]}, "run_times": ["melt and quench of 2 cells with the learned potential PET-MAD, 64 runs (170 atoms): 2,412 to 5,219 s each on 4 vCPUs (AMD EPYC, Intel Xeon).", "r²SCAN relaxation, 128 runs (170 atoms): 120 to 754 s each on 16 vCPUs (AMD EPYC, Intel Xeon).", "HSE06 single point, 4 runs (170 atoms): 473 to 785 s each on 16 vCPUs (AMD EPYC, Intel Xeon)."]}